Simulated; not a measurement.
{"formula": "Sr3CuIn3", "space_group": "C2/m", "property": "plasma frequency and Fermi velocity", "method": {"name": "r²SCAN", "program": "The DFT code and BoltzTraP2 26.3.1", "known_error": "In our tests on 28 metals, its plasma frequencies missed the measured ones by 13% in the median and were mostly too high, most of all in the magnets Fe and FeSn, at 1.7 and 2.6 times the measured."}, "notes": ["BoltzTraP2 interpolated the bands from 1058 irreducible k-points. The sums over the Fermi surface are at 300 K, without spin–orbit coupling. The plasma frequency is Drude's, unscreened. All electrons are taken to have one mean free path λ, which isn't calculated. Correlations that make electrons heavier are left out."], "structure": {"cell": {"a": 12.552, "b": 4.25, "c": 16.942, "beta": 105.83}, "sites": [["Sr", "4i", 0.0064, 0, 0.3893], ["Sr", "4i", 0.1192, 0, 0.9215], ["Sr", "4i", 0.2353, 0, 0.24], ["Cu", "4i", 0.3074, 0, 0.6234], ["In", "4i", 0.3083, 0, 0.459], ["In", "4i", 0.3987, 0, 0.9215], ["In", "4i", 0.4807, 0, 0.7653]], "relaxed_in": "r²SCAN", "starting_structure": "a calculated one from the Alexandria database"}, "values": {"plasma_frequency_eV": 2.83, "rms_fermi_velocity_1e5_m_per_s": 3.81, "resistivity_times_mean_free_path_1e-16_ohm_m2": 27.8, "lowest_plasma_frequency_eV": 1.58, "highest_plasma_frequency_eV": 4.28, "resistivity_times_mean_free_path_along_best_axis_1e-16_ohm_m2": 13.3, "resistivity_times_mean_free_path_along_worst_axis_1e-16_ohm_m2": 71.2}, "ground_state": {"method": "r²SCAN", "program": "dft", "energy_above_hull_meV_per_atom": 50, "magnetic_order": "none"}, "notes_on_the_results": {"notes": ["The plasma frequency is 4.28 eV along b, 1.78 at 21° from the normal to the bc plane and 1.58 at 9° from [10−1], with a root mean square of 2.83. On their own k-mesh, these sums have 0.65 states per eV and atom at the Fermi level.", "The resistivity times λ is 13.3 × 10⁻¹⁶ Ω m² along b, 53.8 at 2° from [101] and 71.2 at 16° from [10−1], with a harmonic mean of 27.8."]}, "run_times": {"this_property": ["r²SCAN single point with band energies, 7 runs (14 atoms, 120 k-points): from 16 s (bands at 62 k-points) to 72 s (bands at 1,058 k-points) on 16 vCPUs (AMD EPYC), summing to 4.8 min.", "BoltzTraP2, band interpolation and Boltzmann transport, 4 runs (14 atoms, 9 bands): from 4 s (62 irreducible k-points) to 11 s (1,058 irreducible k-points) on 4 vCPUs (AMD EPYC), summing to 25 s.", "Together these used 78 vCPU-minutes."]}}